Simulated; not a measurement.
{"formula": "Ba2Sb3", "space_group": "P2_1/c", "property": "surface energy and band edges", "of": {"face": "(0 1 0)", "termination": "Sb, with Sb (out of BaSb) at 0.38 Å, Ba (out of BaSb) at 0.99 Å and Sb at 2.23 Å beneath it as cut"}, "method": {"name": "r²SCAN+rVV10 on a slab", "program": "dft"}, "notes": ["The cut isn't flat, but goes round some atoms.", "The cut breaks 14.5 Ba–Sb (3.52 to 3.70 Å) and 1.8 Sb–Sb (3.02 Å) bonds per nm², for the two new faces together.", "The slab is bare and stoichiometric. A learned potential (PET-OMat) chose its cut and starting positions, from which r²SCAN+rVV10 relaxed it.", "The values leave out spin–orbit coupling.", "The remaining notes are on the crystal's structure and ground state.", "Without spin–orbit coupling, a narrow gap in r²SCAN+rVV10 of a compound of Sb, Te, Hg or Tl can be too wide as well as too narrow."], "caution": "Some of these results are doubtful; see the notes after them.", "values": {"surface_energy_J_per_m2": null, "ionisation_energy_eV": null, "electron_affinity_eV": null}, "structure": {"cell": {"a": 6.969, "b": 13.516, "c": 15.881, "beta": 90.25}, "sites": [["Ba", "4e", 0.024, 0.2273, 0.2387], ["Ba", "4e", 0.2478, 0.6229, 0.0077], ["Ba", "4e", 0.2514, 0.126, 0.9922], ["Ba", "4e", 0.4731, 0.5246, 0.2446], ["Sb", "4e", 0.0007, 0.0205, 0.6683], ["Sb", "4e", 0.1024, 0.5484, 0.6581], ["Sb", "4e", 0.2416, 0.1162, 0.4197], ["Sb", "4e", 0.2599, 0.6336, 0.4287], ["Sb", "4e", 0.411, 0.7056, 0.6652], ["Sb", "4e", 0.4935, 0.2295, 0.6593]], "relaxed_in": "r²SCAN+rVV10", "starting_structure": "a calculated one from the Materials Project", "slab": {"atoms": 40, "thickness_A": 13.5, "surface_cell": {"a": 6.97, "b": 15.88, "gamma": 89.7}}}, "ground_state": {"method": "r²SCAN+rVV10", "program": "dft", "energy_above_hull_meV_per_atom": 0, "magnetic_order": "none"}, "notes_on_the_results": {"notes": ["More than 3.5 Å below the face, neighbouring atoms move 1.2 Å against each other as the slab relaxes, so it may no longer be a piece of this crystal. So its figures are unreliable, and none is given as a value."], "on_the_method": {"known_error": "None applies, since it gives no value."}}, "run_times": {"this_property": ["The learned potential PET-OMat, first guess at the structure, which DFT may not use (40 atoms): 9 s on 4 vCPUs (Intel Xeon).", "The learned potential PET-OMat, screening and relaxations of candidate slabs, 4 runs: from 97 s (at most 128 atoms, 1 face) to 7.1 min (at most 128 atoms, 13 faces) on 16 vCPUs (AMD EPYC), summing to 14 min.", "r²SCAN+rVV10 relaxation in a fixed cell, 11 runs (cell with vacuum): from 2.2 min (40 atoms, 8 k-points, 6 steps) to 11 min (80 atoms, 9 k-points, 6 steps) on 16 vCPUs, summing to 53 min.", "r²SCAN+rVV10 relaxation in a fixed cell, 2 runs (40 atoms, 8 k-points, cell with vacuum): 6 s (9 steps) and 6 s (7 steps) on one H100 GPU.", "r²SCAN+rVV10 relaxation in a fixed cell (160 atoms, 9 k-points, cell with vacuum, 14 steps): 27 min on 32 vCPUs (Intel Xeon).", "r²SCAN+rVV10 single point, 22 runs: from 24 s (40 atoms, 36 k-points) to 20 min (160 atoms, 9 k-points, cell with vacuum) on 16 vCPUs, summing to 85 min.", "r²SCAN+rVV10 single point, 2 runs (160 atoms, 16 k-points, cell with vacuum): 16 to 17 min each on 32 vCPUs (Intel Xeon).", "r²SCAN+rVV10 single point (40 atoms, 10 k-points, cell with vacuum): 3 s on one H100 GPU.", "r²SCAN+rVV10 single point with band energies, 5 runs: from 21 s (40 atoms, 12 k-points, bands at 1 k-point) to 14 min (120 atoms, 6 k-points, bands at 14 k-points, cell with vacuum) on 16 vCPUs (Intel Xeon), summing to 33 min.", "HSE06 single point with band energies (40 atoms, 4 k-points, bands at 6 k-points): 1.9 min on 32 vCPUs (Intel Xeon).", "HSE06 single point, 3 runs (cell with vacuum): from 7.3 min to 8.2 min (both of those: 40 atoms, 6 k-points) on 16 vCPUs (Intel Xeon), summing to 23 min.", "Together these used 88 vCPU-hours and 16 s of an H100.", "These runs were for 7 cuts of its faces together."]}}